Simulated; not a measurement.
{"formula": "CaMnO3", "space_group": "I4/mcm", "property": "effective masses", "method": {"name": "r²SCAN+U without spin–orbit coupling or phonons, as the bare bands' conductivity masses, averaged over each edge's carriers at 300 K", "program": "The DFT code and BoltzTraP2 26.3.1", "known_error": "We have no test on magnets, whose masses depend strongly on the functional and the U."}, "notes": ["A carrier's mass is the harmonic mean over directions.", "The distance to the next band is the least at one k-point, among the states within 0.1 eV of the edge.", "The masses are averaged over magnetic domains.", "The moments are held in their order, which a real crystal may have lost at 300 K. Another order, even of nearly the same energy, can halve or double a heavy mass.", "These masses can depend strongly on the U, and with the same U two codes differed by a quarter in one of our tests. Real carriers in such a crystal may hop as small polarons, which are left out.", "The remaining notes are on the crystal's structure and ground state.", "In our tests on oxides, the gap in r²SCAN with a U missed measured ones by 0.5 eV on average, and was about as often too wide as too narrow.", "r²SCAN+U can choose the wrong magnetic order, or give one to a crystal that really has none."], "caution": "Some of these results are doubtful; see the notes after them.", "structure": {"cell": {"a": 5.216, "c": 7.57}, "sites": [["Ca", "4b", 0, 0.5, 0.25], ["Mn", "4c", 0, 0, 0], ["O", "4a", 0, 0, 0.25], ["O", "8h", 0.1959, 0.6959, 0]], "relaxed_in": "r²SCAN+U (U = 1.7 eV on Mn)", "starting_structure": "a calculated one from the Open Quantum Materials Database"}, "values": {"electron_mass_mₑ": 0.65, "electron_masses_by_direction_mₑ": {"in the ab plane": 0.7, "along c": 0.57}, "electron_density_of_states_mass_mₑ": 0.94, "effective_density_of_conduction_states_at_300_K_per_cm3": 2.3e+19, "distance_to_the_next_conduction_band_of_its_spin_eV": 0.5, "hole_mass_mₑ": 2.0, "hole_masses_by_direction_mₑ": {"in the ab plane": 3.8, "along c": 1.1}, "hole_density_of_states_mass_mₑ": 6.1, "effective_density_of_valence_states_at_300_K_per_cm3": 3.7e+20, "distance_to_the_next_valence_band_of_its_spin_eV": 0.0}, "ground_state": {"method": "r²SCAN+U", "program": "dft", "energy_above_hull_meV_per_atom": 27, "magnetic_order": "antiferromagnetic"}, "notes_on_the_results": {"notes": ["The gap of these bands, 1.10 eV, is well under HSE06's, 2.09, but HSE06 can overstate the gaps of such compounds, so either may be the nearer.", "The magnetic cell is twice as large as the crystal's primitive cell. That folds the bands, so the next band can be the same one, brought from another wavevector.", "The remaining notes are on the crystal's structure and ground state.", "Another structure of this formula, one from the Materials Project in space group Pnma, lies 15 meV per atom below the crystal."]}, "run_times": {"this_property": ["r²SCAN+U single point with band energies, 6 runs (20 atoms, 192 k-points, spin-polarised): from 17 s (bands at 55 k-points) to 60 s (bands at 320 k-points) on 16 vCPUs (AMD EPYC), summing to 4.2 min.", "BoltzTraP2, band interpolation and Boltzmann transport (20 atoms, 20 bands, 675 irreducible k-points): 37 s on 4 vCPUs (AMD EPYC).", "Together these used 70 vCPU-minutes."]}}